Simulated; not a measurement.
{"formula": "Cs3Ce2ScS6", "space_group": "C2/m", "property": "refractive index and optical absorption", "method": {"name": "r²SCAN+rVV10 by independent particles, moved to HSE06's gap, without excitons, local fields, phonons or spin–orbit coupling", "program": "dft", "known_error": "We have no test on magnets, and in our tests on 54 other crystals with direct gaps over 1.2 eV, it missed the refractive index measured below the gap by 3% on average."}, "notes": ["Spin–orbit coupling, which is left out, splits a partly filled f shell, and may change the gap and this spectrum markedly.", "The onsets share the error of HSE06's gap. We have no test on such magnets, and in our tests on 44 magnetic insulators of 3d metals HSE06 missed the measured gap by 0.7 eV on average.", "Coordinates of k are in the reciprocal axes of the conventional cell.", "The remaining notes are on the crystal's structure and ground state.", "r²SCAN leaves the 4f electron of trivalent Ce at the Fermi level, which can make an insulator a metal. A partly filled 4f shell has several states in r²SCAN, and a calculation can end in one that is up to 0.1 eV per atom above the lowest.", "Beside the open 4f shell of trivalent Ce, Eu or Yb, the gap in r²SCAN+rVV10 usually opens at the 4f levels, and was 4 to 8 times too narrow in our tests on five oxides.", "r²SCAN+rVV10 can choose the wrong magnetic order, or give one to a crystal that really has none."], "caution": "Some of these results are doubtful; see the notes after them.", "values": {"refractive_index_at_long_wavelengths": 2.05, "electronic_permittivity": 4.21, "refractive_index_at_589_nm": 2.11, "refractive_index_at_589_nm_by_polarisation": {"perpendicular to the ab plane": 2.06, "along a": 2.14, "along b": 2.14}, "birefringence_at_long_wavelengths": 0.068, "birefringence_at_589_nm": 0.083, "abbe_number": null, "onset_of_direct_absorption_at_1_per_μm_eV": 2.76, "onset_above_band_gap_eV": 0.09, "onset_of_direct_absorption_at_10_per_μm_eV": 5.13, "direct_absorption_at_589_nm_per_μm": 0, "efficiency_of_an_ideal_solar_cell_0.5_μm_thick_by_direct_absorption_percent": 6.4}, "structure": {"cell": {"a": 7.145, "b": 12.371, "c": 8.346, "beta": 106.59}, "sites": [["Cs", "2a", 0, 0, 0], ["Cs", "4g", 0, 0.3299, 0], ["Ce", "4h", 0, 0.1664, 0.5], ["Sc", "2d", 0, 0.5, 0.5], ["S", "4i", 0.2499, 0, 0.6841], ["S", "8j", 0.2164, 0.3444, 0.682]], "relaxed_in": "r²SCAN+rVV10", "starting_structure": "a calculated one from the Alexandria database"}, "ground_state": {"method": "r²SCAN+rVV10", "program": "dft", "energy_above_hull_meV_per_atom": 22, "magnetic_order": "ferromagnetic", "kind_of_order_is_decided_in_this_method": false}, "notes_on_the_results": {"notes": ["Every transition is moved up by 2.21 eV, which makes the least direct gap 2.70 eV, as in HSE06. The band gap in HSE06 is 2.67 eV, and without phonons nothing is absorbed between the two.", "The transition across r²SCAN+rVV10's least direct gap, at the zone-boundary point k = (0, 1, 0), is weak: its Kane energy 2|p|²/m is 0.02 eV, as a mean over polarisations. The first transition at that point whose mean Kane energy is 1 eV or more lies 2.34 eV higher.", "Some polarisation reaches 1 per μm at 2.74 eV, and at 2.91 eV all of them do, a spread of 0.16 eV. The first polarisation lies along b and the last nearly perpendicular to the ab plane, 90° apart.", "Up to 10 eV, the mean ε₂, smoothed by 0.1 eV, has peaks of 0.34 at 3.1 eV, 5.4 at 5.7 eV and 7.1 at 9.4 eV.", "The mean index rises by 0.0592 from 656 to 486 nm, for an Abbe number of 18.8, which doesn't count, since the crystal absorbs at or near those wavelengths.", "Sunlight (AM1.5G) offers 4.3 mA/cm² above the band gap of 2.67 eV, of which a film 500 nm thick on a mirror, with no reflection at its front, absorbs 2.9. With only the radiative loss of a perfect absorber with that gap, a film's efficiency would be 6.4%. That is as uncertain as the absorption near the edge.", "The shift exceeds the gap that it corrects, so the strength of the absorption near the edge is uncertain. Where that absorption is strong, the index is uncertain too, even at long wavelengths. In a magnet one shift for all transitions is crude, and those within an ion's own shell, which colour many such crystals, are missing. r²SCAN+rVV10 misplaces the f levels of Ce, so the transitions from or to them are unreliable.", "The remaining notes are on the crystal's structure and ground state.", "The magnetic order is undecided, since the lowest states are too close to rank with confidence.", "The gap depends on the order: in r²SCAN+rVV10 and on the same k-points, another state, with opposed spins and no net moment, has a gap that is 0.08 eV wider."]}, "run_times": {"this_property": ["HSE06 single point with band energies (12 atoms, 3×3×3 k-mesh, bands at 5 k-points, spin-polarised): 4.1 min on 16 vCPUs (Intel Xeon).", "r²SCAN+rVV10 single point with independent-particle optics, 2 runs (12 atoms, 108 k-points, spin-polarised): 49 s (1 k-point for the optics, 45 empty bands) and 13 min (92 empty bands, k·p interpolation between the k-points) on 16 vCPUs.", "Together these used 4.8 vCPU-hours."]}}